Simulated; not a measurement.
{"material": "amorphous As₄₃Ge₂₇Te₃₀", "nominal_atomic_percent": {"As": 43.0, "Ge": 27.0, "Te": 30.0}, "how_its_cells_were_made": "A learned potential (a NEP) cooled 6 melts of about 99 atoms (starting temperature 1200 K) at 0.7 K/ps, under 0.3 GPa, and another, PET-MAD, annealed them. VASP, in r²SCAN+rVV10 without spin, then relaxed each glass's atoms and volume at 0 K. The melts were cooled under a load, which was chosen to bring six trial glasses near their measured densities. So fast a quench leaves more disorder than a real glass has, and the composition may really crystallise or unmix.", "cell": "Number 4 of 6. One cell's values scatter about the glass's.", "atoms_in_the_cell": {"As": 42, "Ge": 27, "Te": 30}, "structure": {"method": "A learned potential's quench, last relaxed in r²SCAN+rVV10 by our DFT code.", "cubic_cell_side_angstrom": 14.234, "positions_angstrom": {"As": [[5.47, 4.53, 10.24], [4.24, 11.82, 4.23], [6.53, 8.8, 5.65], [0.81, 6.66, 9.45], [7.69, 2.15, 0.16], [11.45, 8.32, 9.29], [0.93, 6.77, 13.43], [8.05, 4.18, 6.78], [2.96, 9.46, 7.85], [2.69, 13.28, 1.2], [1.91, 10.5, 13.15], [9.63, 7.96, 7.57], [10.95, 7.94, 13.08], [9.42, 10.39, 7.31], [1.93, 2.29, 1.01], [0.36, 3.97, 4.29], [11.45, 1.57, 9.85], [9.24, 8.73, 11.4], [2.02, 2.48, 5.44], [9.46, 5.84, 0.99], [11.22, 10.79, 9.02], [8.66, 2.72, 12.15], [5.36, 4.27, 1.15], [9.73, 11.17, 10.99], [2.77, 9.92, 4.9], [0.05, 9.04, 13.94], [2.95, 1.17, 8.79], [6.28, 12.0, 7.34], [3.0, 13.39, 11.93], [2.11, 3.29, 7.82], [9.86, 0.64, 11.51], [10.56, 6.89, 5.54], [6.62, 11.19, 4.98], [6.46, 7.52, 0.07], [4.42, 12.47, 10.13], [13.53, 8.03, 8.02], [6.56, 5.1, 3.18], [2.12, 13.66, 7.24], [4.15, 3.31, 4.6], [12.86, 9.07, 11.91], [7.66, 7.1, 2.22], [3.37, 8.77, 12.2]], "Ge": [[6.36, 2.44, 7.27], [1.34, 4.41, 2.05], [10.91, 0.64, 13.72], [4.36, 5.87, 4.17], [11.59, 11.16, 12.74], [9.37, 3.4, 1.44], [2.88, 3.37, 13.12], [3.01, 10.75, 1.15], [9.89, 2.74, 7.97], [5.0, 10.38, 11.31], [4.58, 8.4, 4.15], [13.41, 12.41, 3.21], [13.29, 3.41, 9.86], [7.9, 9.36, 13.41], [1.35, 0.51, 10.55], [4.37, 13.14, 6.3], [6.46, 2.41, 10.97], [10.45, 0.55, 4.24], [5.41, 9.7, 7.65], [13.23, 0.2, 6.63], [13.64, 6.71, 11.46], [4.03, 2.47, 2.27], [2.08, 8.71, 10.05], [10.91, 10.91, 5.4], [12.71, 6.21, 6.59], [2.54, 11.72, 8.76], [4.5, 3.95, 7.99]], "Te": [[4.71, 6.27, 6.89], [3.37, 6.01, 1.38], [6.4, 8.71, 9.87], [4.61, 1.2, 12.61], [7.22, 0.8, 9.11], [8.72, 14.06, 0.7], [8.88, 2.62, 3.9], [5.36, 9.68, 1.92], [10.39, 0.21, 6.85], [6.47, 11.55, 13.12], [11.66, 5.09, 11.13], [12.88, 13.23, 13.8], [1.67, 13.53, 3.58], [8.03, 5.7, 13.03], [11.39, 8.77, 3.99], [9.76, 12.36, 3.52], [10.18, 9.94, 0.52], [13.61, 5.8, 1.03], [13.37, 11.73, 5.99], [12.37, 3.61, 6.93], [5.03, 0.02, 1.91], [11.71, 2.91, 0.46], [0.51, 2.31, 12.21], [1.29, 9.62, 2.75], [0.43, 10.79, 10.04], [12.96, 0.83, 3.61], [5.94, 0.8, 5.29], [0.66, 6.39, 5.15], [7.81, 5.21, 9.23], [13.27, 13.79, 9.64]]}}, "density": {"method": "The volume that VASP's r²SCAN+rVV10 gave after the learned potential's quench.", "known_error": "It was about 4% under the measured density in 32 chalcogenide glasses and films.", "g_per_cm3": 5.14}, "thermal_conductivity": {"method": "Calculated by the harmonic theory of Allen and Feldman, in r²SCAN+rVV10 without spin, by our plane-wave PAW DFT code. That relaxed the cell's atoms again at its volume, to 0.003 eV/Å, and found its force constants by perturbation theory, at 300 eV and Γ. They were interpolated to 4×4×4 wavevectors, with the long-ranged forces of the Born charges. A mode's diffusivity sums its couplings to the others by the heat flux, and we gave that sum's delta function a Gaussian's standard deviation of 0.42 meV, which is four spacings of the lower half of the modes. The modes have Bose–Einstein statistics, and the structure is frozen at every temperature. Anharmonicity, the long free paths of sound waves, any electrons' heat and a film's interfaces are left out.", "known_error": "It usually reads low, and it failed its check on changes. For about 35 chalcogenide glasses and films at room temperature, it gave a median of about 0.75 of the measured value, and 0.6 to 1.15 for eight in ten. Most bulk selenides read about 0.7, as did Ge₂Sb₂Te₅, the best-measured film, while one laboratory's films and two Te-rich glasses mostly read high. It followed the changes among bulk Ge–Ga–Se glasses, but among like tellurides it did worse than assuming none. Other temperatures are unchecked, and many such glasses soften or crystallise below 600 K.", "at_300_k_w_per_m_k": 0.154, "along_x_y_and_z_at_300_k_w_per_m_k": [0.133, 0.151, 0.177], "by_temperature_w_per_m_k": {"100 K": 0.14, "150 K": 0.148, "200 K": 0.151, "250 K": 0.153, "300 K": 0.154, "400 K": 0.155, "500 K": 0.155, "600 K": 0.156}}, "dielectric_response": {"method": "Perturbation theory in r²SCAN+rVV10 by our DFT code, on one shifted k-point, with the ions' part from the harmonic modes at Γ. One soft mode can dominate that part in a cell.", "known_error": "These weren't checked against measurements, and defect levels in a quenched cell's gap can inflate them. In 99 chalcogenide cells the electronic constant was a median 6% above that of a method in VASP, and the static one 9%. In this cell, the program warned that the k-points may be too few for this response.", "electronic_dielectric_constant": 16.6, "static_dielectric_constant": 22.5, "mean_born_charges_e": {"As": -0.09, "Ge": 1.83, "Te": -1.51}}, "run_times": ["r²SCAN+rVV10 relaxation, perturbation theory with a field and Allen–Feldman sums in our DFT code (99 atoms): 953 s on 16 vCPUs (AMD EPYC)."]}